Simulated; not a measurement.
{"material": "amorphous Sr₂Y₂O₅ on 4H-SiC", "family": "amorphous insulators on GaN and silicon carbide", "design": {"channel": "4H-SiC", "host": "Y", "guest": "Sr", "share": 0.5, "nitrogen": 0}, "what": "one periodic stack of amorphous Sr₂Y₂O₅ and 4H-SiC(0001), with two interfaces", "formula": "Sr20Y20C120H24O62Si120", "method": "Quenched from the melt with the learned potential PET-MAD, and partly relaxed in r²SCAN with the channel's inner planes held. The barriers use this stack's line-up, HSE06 edges for the channel, and dielectric-dependent PBE0 edges for the vibrating glass. The channel is two mirrored halves, whose backs are capped with hydrogen and face each other across a gap.", "check_against_measurements": {"summary": "Barriers for holes were compared with 18 photoemission values from three groups, mostly of simple oxides on GaN. A change of insulator within one group's values was 0.63 eV off, against 1.03 eV for predicting no change, but among the metal oxides alone it was hardly better than predicting no change. Barriers for electrons failed the same check (1.6 eV off, no better than no change), and oxynitrides, the interface's own dipole and the other properties are unchecked.", "properties": {"barrier for holes": {"bar": "missed, with an error in a change of 0.63 eV, where 0.5 was allowed and predicting no change gives 1.03", "least_change_taken_as_resolved": "0.65 eV"}}, "failed": {"barrier for electrons": "an error in a change of 1.63 eV, against a bar of 0.50 and 1.60 for predicting no change"}}, "known_limit": "Against 12 measured cases on GaN and SiC, ten of this method's conduction edges were within about 0.8 eV, as often high as low. MgO's was about 3 eV too low, and that of an oxide of Al and Ti 1.5 eV too high. So a change in the barrier for electrons between insulators was no better than predicting none.", "caveats": ["By our own rule, a cell is partly crystallised if its cations' strongest Bragg peak is over half a perfect crystal's. Glassy ones have 0.15 to 0.4 of it, and some lie between.", "The hybrid's gaps of these glasses can miss those of real films by about 2 eV either way. Silica's is 9.9 eV against a measured 8.9 (Afanas'ev and Stesmans, 2000), and MgO's barriers on GaN are 2.3 eV for holes and 0.1 for electrons, against a measured 1.2 and 2.8 (Supardan and colleagues, 2019)."], "quench_ps": 13.8, "partly_crystallised": false, "strongest_bragg_peak_of_the_cations": 0.3, "barriers_ev": {"electrons": 0.351, "holes": 1.619}, "r2scan_gap_at_one_k_point_ev": 0.955, "largest_force_left_ev_angstrom": 0.253, "structure_from_learned_potential": {"lattice_angstrom": [[9.228, 5.328, 0.0], [-9.228, 5.328, 0.0], [0.0, 0.0, 48.291]], "sites_fractional": [["Si", 0.0012, 0.5056, 0.5697], ["Si", 0.1718, 0.8376, 0.5671], ["Si", 0.0008, 0.0014, 0.5592], ["Si", 0.1615, 0.331, 0.5704], ["Si", 0.3325, 0.6699, 0.5687], ["Si", 0.3349, 0.1709, 0.5681], ["Si", 0.4983, 0.5023, 0.5591], ["Si", 0.6697, 0.8384, 0.5689], ["Si", 0.5014, 0.0054, 0.5699], ["Si", 0.6704, 0.3379, 0.5688], ["Si", 0.8276, 0.6641, 0.5684], ["Si", 0.8352, 0.1723, 0.5688], ["C", 0.1674, 0.6694, 0.5544], ["C", 0.336, 0.0053, 0.5546], ["C", 0.1679, 0.1695, 0.5543], ["C", 0.3291, 0.4989, 0.555], ["C", 0.5021, 0.8373, 0.5557], ["C", 0.5015, 0.3358, 0.5541], ["C", 0.6662, 0.6704, 0.5541], ["C", 0.8344, 0.0037, 0.5541], ["C", 0.6675, 0.1695, 0.5552], ["C", 0.8344, 0.5033, 0.5547], ["C", 0.9982, 0.8316, 0.5547], ["C", 0.0012, 0.3378, 0.5555], ["Si", 0.1668, 0.6671, 0.5158], ["Si", 0.3345, 0.0007, 0.5157], ["Si", 0.1673, 0.1679, 0.5148], ["Si", 0.3312, 0.4998, 0.5151], ["Si", 0.5001, 0.8346, 0.5163], ["Si", 0.5007, 0.3327, 0.5147], ["Si", 0.667, 0.6677, 0.5146], ["Si", 0.8325, 0.0011, 0.5147], ["Si", 0.667, 0.1673, 0.5162], ["Si", 0.8339, 0.5, 0.5159], ["Si", 0.9998, 0.8318, 0.5148], ["Si", 0.9999, 0.3346, 0.5163], ["C", 0.1667, 0.5, 0.5024], ["C", 0.3333, 0.8333, 0.5024], ["C", 0.1667, 1.0, 0.5024], ["C", 0.3333, 0.3333, 0.5024], ["C", 0.5, 0.6667, 0.5024], ["C", 0.5, 0.1667, 0.5024], ["C", 0.6667, 0.5, 0.5024], ["C", 0.8333, 0.8333, 0.5024], ["C", 0.6667, 1.0, 0.5024], ["C", 0.8333, 0.3333, 0.5024], ["C", 0.0, 0.6667, 0.5024], ["C", 0.0, 0.1667, 0.5024], ["Si", 0.1667, 0.5, 0.4632], ["Si", 0.3333, 0.8333, 0.4632], ["Si", 0.1667, 1.0, 0.4632], ["Si", 0.3333, 0.3333, 0.4632], ["Si", 0.5, 0.6667, 0.4632], ["Si", 0.5, 0.1667, 0.4632], ["Si", 0.6667, 0.5, 0.4632], ["Si", 0.8333, 0.8333, 0.4632], ["Si", 0.6667, 1.0, 0.4632], ["Si", 0.8333, 0.3333, 0.4632], ["Si", 0.0, 0.6667, 0.4632], ["Si", 0.0, 0.1667, 0.4632], ["C", 0.1667, 0.6667, 0.4501], ["C", 0.3333, 0.0, 0.4501], ["C", 0.1667, 0.1667, 0.4501], ["C", 0.3333, 0.5, 0.4501], ["C", 0.5, 0.8333, 0.4501], ["C", 0.5, 0.3333, 0.4501], ["C", 0.6667, 0.6667, 0.4501], ["C", 0.8333, 0.0, 0.4501], ["C", 0.6667, 0.1667, 0.4501], ["C", 0.8333, 0.5, 0.4501], ["C", 0.0, 0.8333, 0.4501], ["C", 0.0, 0.3333, 0.4501], ["Si", 0.1667, 0.6667, 0.411], ["Si", 0.3333, 0.0, 0.411], ["Si", 0.1667, 0.1667, 0.411], ["Si", 0.3333, 0.5, 0.411], ["Si", 0.5, 0.8333, 0.411], ["Si", 0.5, 0.3333, 0.411], ["Si", 0.6667, 0.6667, 0.411], ["Si", 0.8333, 0.0, 0.411], ["Si", 0.6667, 0.1667, 0.411], ["Si", 0.8333, 0.5, 0.411], ["Si", 0.0, 0.8333, 0.411], ["Si", 0.0, 0.3333, 0.411], ["C", 1.0, 0.5, 0.3981], ["C", 0.1667, 0.8333, 0.3981], ["C", 0.0, 0.0, 0.3981], ["C", 0.1667, 0.3333, 0.3981], ["C", 0.3333, 0.6667, 0.3981], ["C", 0.3333, 0.1667, 0.3981], ["C", 0.5, 0.5, 0.3981], ["C", 0.6667, 0.8333, 0.3981], ["C", 0.5, 1.0, 0.3981], ["C", 0.6667, 0.3333, 0.3981], ["C", 0.8333, 0.6667, 0.3981], ["C", 0.8333, 0.1667, 0.3981], ["Si", 1.0, 0.5, 0.3589], ["Si", 0.1667, 0.8333, 0.3589], ["Si", 0.0, 0.0, 0.3589], ["Si", 0.1667, 0.3333, 0.3589], ["Si", 0.3333, 0.6667, 0.3589], ["Si", 0.3333, 0.1667, 0.3589], ["Si", 0.5, 0.5, 0.3589], ["Si", 0.6667, 0.8333, 0.3589], ["Si", 0.5, 1.0, 0.3589], ["Si", 0.6667, 0.3333, 0.3589], ["Si", 0.8333, 0.6667, 0.3589], ["Si", 0.8333, 0.1667, 0.3589], ["C", 0.1667, 0.6667, 0.3459], ["C", 0.3333, 0.0, 0.3459], ["C", 0.1667, 0.1667, 0.3459], ["C", 0.3333, 0.5, 0.3459], ["C", 0.5, 0.8333, 0.3459], ["C", 0.5, 0.3333, 0.3459], ["C", 0.6667, 0.6667, 0.3459], ["C", 0.8333, 0.0, 0.3459], ["C", 0.6667, 0.1667, 0.3459], ["C", 0.8333, 0.5, 0.3459], ["C", 0.0, 0.8333, 0.3459], ["C", 0.0, 0.3333, 0.3459], ["H", 0.1667, 0.6667, 0.3237], ["H", 0.3333, 0.0, 0.3237], ["H", 0.1667, 0.1667, 0.3237], ["H", 0.3333, 0.5, 0.3237], ["H", 0.5, 0.8333, 0.3237], ["H", 0.5, 0.3333, 0.3237], ["H", 0.6667, 0.6667, 0.3237], ["H", 0.8333, 0.0, 0.3237], ["H", 0.6667, 0.1667, 0.3237], ["H", 0.8333, 0.5, 0.3237], ["H", 0.0, 0.8333, 0.3237], ["H", 0.0, 0.3333, 0.3237], ["Si", 0.0082, 0.5002, 0.9986], ["Si", 0.1712, 0.8337, 0.9974], ["Si", 0.003, 0.9986, 0.0006], ["Si", 0.162, 0.3241, 0.999], ["Si", 0.3359, 0.6699, 0.0001], ["Si", 0.3348, 0.1681, 0.9983], ["Si", 0.5, 0.5011, 0.9975], ["Si", 0.6648, 0.8376, 0.9995], ["Si", 0.5014, 0.0055, 0.0002], ["Si", 0.6705, 0.3393, 0.9971], ["Si", 0.8404, 0.6689, 0.999], ["Si", 0.8333, 0.1693, 0.0093], ["C", 0.1693, 0.6679, 0.0127], ["C", 0.3342, 0.0021, 0.0125], ["C", 0.1684, 0.1655, 0.0133], ["C", 0.3314, 0.4974, 0.0115], ["C", 0.5012, 0.8369, 0.0134], ["C", 0.5029, 0.3363, 0.0115], ["C", 0.6682, 0.6693, 0.0112], ["C", 0.8336, 0.0006, 0.0135], ["C", 0.6675, 0.1724, 0.0134], ["C", 0.8381, 0.5004, 0.0118], ["C", 0.0039, 0.8332, 0.0129], ["C", 0.0029, 0.3335, 0.014], ["Si", 0.1669, 0.6675, 0.0516], ["Si", 0.3325, 0.9999, 0.0515], ["Si", 0.1679, 0.1666, 0.052], ["Si", 0.3332, 0.4991, 0.0513], ["Si", 0.4995, 0.8334, 0.0522], ["Si", 0.5007, 0.3343, 0.0511], ["Si", 0.6664, 0.6665, 0.0512], ["Si", 0.8332, 0.9989, 0.0531], ["Si", 0.6658, 0.1682, 0.053], ["Si", 0.8341, 0.5004, 0.0512], ["Si", 0.0014, 0.833, 0.0517], ["Si", 0.0017, 0.3346, 0.0532], ["C", 0.1667, 0.5, 0.0651], ["C", 0.3333, 0.8333, 0.0651], ["C", 0.1667, 1.0, 0.0651], ["C", 0.3333, 0.3333, 0.0651], ["C", 0.5, 0.6667, 0.0651], ["C", 0.5, 0.1667, 0.0651], ["C", 0.6667, 0.5, 0.0651], ["C", 0.8333, 0.8333, 0.0651], ["C", 0.6667, 1.0, 0.0651], ["C", 0.8333, 0.3333, 0.0651], ["C", 0.0, 0.6667, 0.0651], ["C", 0.0, 0.1667, 0.0651], ["Si", 0.1667, 0.5, 0.1043], ["Si", 0.3333, 0.8333, 0.1043], ["Si", 0.1667, 1.0, 0.1043], ["Si", 0.3333, 0.3333, 0.1043], ["Si", 0.5, 0.6667, 0.1043], ["Si", 0.5, 0.1667, 0.1043], ["Si", 0.6667, 0.5, 0.1043], ["Si", 0.8333, 0.8333, 0.1043], ["Si", 0.6667, 1.0, 0.1043], ["Si", 0.8333, 0.3333, 0.1043], ["Si", 0.0, 0.6667, 0.1043], ["Si", 0.0, 0.1667, 0.1043], ["C", 0.1667, 0.6667, 0.1173], ["C", 0.3333, 0.0, 0.1173], ["C", 0.1667, 0.1667, 0.1173], ["C", 0.3333, 0.5, 0.1173], ["C", 0.5, 0.8333, 0.1173], ["C", 0.5, 0.3333, 0.1173], ["C", 0.6667, 0.6667, 0.1173], ["C", 0.8333, 0.0, 0.1173], ["C", 0.6667, 0.1667, 0.1173], ["C", 0.8333, 0.5, 0.1173], ["C", 0.0, 0.8333, 0.1173], ["C", 0.0, 0.3333, 0.1173], ["Si", 0.1667, 0.6667, 0.1564], ["Si", 0.3333, 0.0, 0.1564], ["Si", 0.1667, 0.1667, 0.1564], ["Si", 0.3333, 0.5, 0.1564], ["Si", 0.5, 0.8333, 0.1564], ["Si", 0.5, 0.3333, 0.1564], ["Si", 0.6667, 0.6667, 0.1564], ["Si", 0.8333, 0.0, 0.1564], ["Si", 0.6667, 0.1667, 0.1564], ["Si", 0.8333, 0.5, 0.1564], ["Si", 0.0, 0.8333, 0.1564], ["Si", 0.0, 0.3333, 0.1564], ["C", 1.0, 0.5, 0.1693], ["C", 0.1667, 0.8333, 0.1693], ["C", 0.0, 0.0, 0.1693], ["C", 0.1667, 0.3333, 0.1693], ["C", 0.3333, 0.6667, 0.1693], ["C", 0.3333, 0.1667, 0.1693], ["C", 0.5, 0.5, 0.1693], ["C", 0.6667, 0.8333, 0.1693], ["C", 0.5, 1.0, 0.1693], ["C", 0.6667, 0.3333, 0.1693], ["C", 0.8333, 0.6667, 0.1693], ["C", 0.8333, 0.1667, 0.1693], ["Si", 1.0, 0.5, 0.2086], ["Si", 0.1667, 0.8333, 0.2086], ["Si", 0.0, 0.0, 0.2086], ["Si", 0.1667, 0.3333, 0.2086], ["Si", 0.3333, 0.6667, 0.2086], ["Si", 0.3333, 0.1667, 0.2086], ["Si", 0.5, 0.5, 0.2086], ["Si", 0.6667, 0.8333, 0.2086], ["Si", 0.5, 1.0, 0.2086], ["Si", 0.6667, 0.3333, 0.2086], ["Si", 0.8333, 0.6667, 0.2086], ["Si", 0.8333, 0.1667, 0.2086], ["C", 0.1667, 0.6667, 0.2216], ["C", 0.3333, 0.0, 0.2216], ["C", 0.1667, 0.1667, 0.2216], ["C", 0.3333, 0.5, 0.2216], ["C", 0.5, 0.8333, 0.2216], ["C", 0.5, 0.3333, 0.2216], ["C", 0.6667, 0.6667, 0.2216], ["C", 0.8333, 0.0, 0.2216], ["C", 0.6667, 0.1667, 0.2216], ["C", 0.8333, 0.5, 0.2216], ["C", 0.0, 0.8333, 0.2216], ["C", 0.0, 0.3333, 0.2216], ["H", 0.1667, 0.6667, 0.2438], ["H", 0.3333, 0.0, 0.2438], ["H", 0.1667, 0.1667, 0.2438], ["H", 0.3333, 0.5, 0.2438], ["H", 0.5, 0.8333, 0.2438], ["H", 0.5, 0.3333, 0.2438], ["H", 0.6667, 0.6667, 0.2438], ["H", 0.8333, 0.0, 0.2438], ["H", 0.6667, 0.1667, 0.2438], ["H", 0.8333, 0.5, 0.2438], ["H", 0.0, 0.8333, 0.2438], ["H", 0.0, 0.3333, 0.2438], ["Sr", 0.8947, 0.1519, 0.7008], ["O", 0.8151, 0.6664, 0.6015], ["O", 0.0809, 0.9268, 0.6478], ["Y", 0.9089, 0.0292, 0.7669], ["O", 0.7843, 0.8273, 0.742], ["O", 0.7175, 0.9814, 0.8439], ["Y", 0.0524, 0.7421, 0.8216], ["Sr", 0.2967, 0.3613, 0.7507], ["O", 0.6798, 0.5176, 0.9123], ["Sr", 0.1794, 0.4902, 0.6386], ["O", 0.6629, 0.0294, 0.9116], ["O", 0.9524, 0.9249, 0.8019], ["O", 0.4958, 0.5044, 0.9629], ["O", 0.6607, 0.6871, 0.8638], ["O", 0.7199, 0.9972, 0.6654], ["O", 0.492, 0.1392, 0.7891], ["O", 0.0301, 0.6366, 0.7268], ["O", 0.5497, 0.6876, 0.7995], ["O", 0.3645, 0.8997, 0.6628], ["O", 0.4682, 0.2111, 0.6586], ["Sr", 0.6335, 0.1742, 0.8776], ["Y", 0.5907, 0.3761, 0.803], ["O", 0.665, 0.3453, 0.6017], ["O", 0.3512, 0.6803, 0.9664], ["O", 0.1584, 0.3174, 0.6032], ["Sr", 0.0052, 0.4605, 0.7695], ["Y", 0.9942, 0.7004, 0.6277], ["Sr", 0.0632, 0.4712, 0.865], ["O", 0.3642, 0.3189, 0.7961], ["Sr", 0.1411, 0.9853, 0.9349], ["Y", 0.3145, 0.5592, 0.8136], ["Y", 0.4838, 0.8674, 0.9386], ["O", 0.5209, 0.0267, 0.9674], ["Y", 0.276, 0.489, 0.9402], ["Sr", 0.5133, 0.9468, 0.8158], ["O", 0.6956, 0.848, 0.6015], ["Sr", 0.2787, 0.7866, 0.745], ["O", 0.5842, 0.3386, 0.8478], ["Sr", 0.2664, 0.8412, 0.8767], ["O", 0.1437, 0.8248, 0.7793], ["O", 0.2459, 0.9705, 0.834], ["Sr", 0.6045, 0.6569, 0.6908], ["O", 0.8371, 0.1633, 0.6018], ["Sr", 0.325, 0.2255, 0.8611], ["O", 0.7236, 0.49, 0.6762], ["Sr", 0.8839, 0.6866, 0.7604], ["Y", 0.6486, 0.1705, 0.7541], ["O", 0.847, 0.6682, 0.9654], ["O", 0.6705, 0.3397, 0.9634], ["O", 0.2669, 0.4185, 0.8494], ["O", 0.3897, 0.1095, 0.9012], ["Sr", 0.912, 0.0222, 0.6286], ["Y", 0.7419, 0.793, 0.8236], ["Y", 0.5345, 0.983, 0.6923], ["Y", 0.9127, 0.4812, 0.6923], ["O", 0.1283, 0.1071, 0.7545], ["O", 0.296, 0.5841, 0.7658], ["Sr", 0.7389, 0.2405, 0.6372], ["Y", 0.4875, 0.3134, 0.9326], ["O", 0.0272, 0.4822, 0.9662], ["O", 0.9687, 0.3352, 0.6693], ["O", 0.4935, 0.0086, 0.6035], ["Y", 0.7211, 0.8994, 0.8857], ["O", 0.1381, 0.3036, 0.9656], ["O", 0.0145, 0.6854, 0.8659], ["O", 0.0606, 0.6413, 0.6642], ["Y", 0.3229, 0.027, 0.6312], ["O", 0.2424, 0.6021, 0.9038], ["O", 0.1711, 0.8465, 0.6004], ["O", 0.8365, 0.3897, 0.8864], ["O", 0.3402, 0.1894, 0.601], ["O", 0.4888, 0.7939, 0.7159], ["O", 0.1784, 0.8345, 0.9641], ["Y", 0.4165, 0.5821, 0.8793], ["O", 0.7471, 0.4017, 0.7685], ["Y", 0.5436, 0.3017, 0.6991], ["O", 0.8031, 0.6154, 0.8173], ["Sr", 0.8699, 0.0999, 0.9452], ["O", 0.6667, 0.8574, 0.9656], ["O", 0.3534, 0.3881, 0.9084], ["Y", 0.5593, 0.7496, 0.7553], ["O", 0.4508, 0.5773, 0.6526], ["O", 0.0024, 0.5195, 0.6031], ["O", 0.8774, 0.9097, 0.9146], ["Sr", 0.1532, 0.8619, 0.6898], ["Sr", 0.5074, 0.8113, 0.6328], ["O", 0.4998, 0.4546, 0.7216], ["Y", 0.7069, 0.7023, 0.938], ["O", 0.8981, 0.2198, 0.7508], ["Sr", 0.8854, 0.5055, 0.9335], ["O", 0.3267, 0.6581, 0.6014], ["O", 0.712, 0.2331, 0.7064], ["O", 0.3771, 0.73, 0.8472], ["O", 0.0965, 0.5549, 0.8153], ["O", 0.4347, 0.0601, 0.7237], ["Sr", 0.5226, 0.4241, 0.6295], ["O", 0.5457, 0.7318, 0.9135], ["Y", 0.2436, 0.0615, 0.7904], ["Y", 0.7642, 0.5413, 0.8685], ["O", 0.6332, 0.9649, 0.7709], ["O", 0.3317, 0.1738, 0.9647], ["O", 0.9894, 0.9964, 0.9677]]}, "structure_after_r2scan": {"lattice_angstrom": [[9.228, 5.328, 0.0], [-9.228, 5.328, 0.0], [0.0, 0.0, 48.291]], "sites_fractional": [["Si", 0.9995, 0.5027, 0.57], ["Si", 0.1696, 0.8334, 0.567], ["Si", 0.0005, 0.9998, 0.559], ["Si", 0.1643, 0.3303, 0.5697], ["Si", 0.3287, 0.6654, 0.5683], ["Si", 0.3327, 0.1663, 0.5679], ["Si", 0.4978, 0.5002, 0.5595], ["Si", 0.6637, 0.8326, 0.5683], ["Si", 0.4998, 0.0021, 0.5703], ["Si", 0.6677, 0.337, 0.57], ["Si", 0.83, 0.6664, 0.5687], ["Si", 0.8365, 0.1687, 0.5692], ["C", 0.1646, 0.6659, 0.5543], ["C", 0.3347, 0.0016, 0.5548], ["C", 0.1674, 0.1673, 0.5541], ["C", 0.3299, 0.4981, 0.5544], ["C", 0.4984, 0.8342, 0.5556], ["C", 0.4996, 0.3331, 0.5545], ["C", 0.666, 0.6678, 0.5542], ["C", 0.8322, 0.9995, 0.5543], ["C", 0.6676, 0.1684, 0.5563], ["C", 0.8326, 0.5017, 0.5556], ["C", 0.999, 0.8314, 0.5543], ["C", 0.001, 0.3357, 0.5558], ["Si", 0.1664, 0.6665, 0.5157], ["Si", 0.3343, 1.0, 0.5158], ["Si", 0.1671, 0.1672, 0.5146], ["Si", 0.3317, 0.4998, 0.5149], ["Si", 0.4992, 0.834, 0.5163], ["Si", 0.5005, 0.3325, 0.5149], ["Si", 0.6668, 0.6669, 0.5147], ["Si", 0.8323, 0.0004, 0.5148], ["Si", 0.6673, 0.1675, 0.5167], ["Si", 0.8334, 0.4997, 0.5163], ["Si", 0.0001, 0.8319, 0.5146], ["Si", 0.9999, 0.3344, 0.5165], ["C", 0.1667, 0.5, 0.5024], ["C", 0.3333, 0.8333, 0.5024], ["C", 0.1667, 1.0, 0.5024], ["C", 0.3333, 0.3333, 0.5024], ["C", 0.5, 0.6667, 0.5024], ["C", 0.5, 0.1667, 0.5024], ["C", 0.6667, 0.5, 0.5024], ["C", 0.8333, 0.8333, 0.5024], ["C", 0.6667, 1.0, 0.5024], ["C", 0.8333, 0.3333, 0.5024], ["C", 0.0, 0.6667, 0.5024], ["C", 0.0, 0.1667, 0.5024], ["Si", 0.1667, 0.5, 0.4632], ["Si", 0.3333, 0.8333, 0.4632], ["Si", 0.1667, 1.0, 0.4632], ["Si", 0.3333, 0.3333, 0.4632], ["Si", 0.5, 0.6667, 0.4632], ["Si", 0.5, 0.1667, 0.4632], ["Si", 0.6667, 0.5, 0.4632], ["Si", 0.8333, 0.8333, 0.4632], ["Si", 0.6667, 1.0, 0.4632], ["Si", 0.8333, 0.3333, 0.4632], ["Si", 0.0, 0.6667, 0.4632], ["Si", 0.0, 0.1667, 0.4632], ["C", 0.1667, 0.6667, 0.4501], ["C", 0.3333, 0.0, 0.4501], ["C", 0.1667, 0.1667, 0.4501], ["C", 0.3333, 0.5, 0.4501], ["C", 0.5, 0.8333, 0.4501], ["C", 0.5, 0.3333, 0.4501], ["C", 0.6667, 0.6667, 0.4501], ["C", 0.8333, 0.0, 0.4501], ["C", 0.6667, 0.1667, 0.4501], ["C", 0.8333, 0.5, 0.4501], ["C", 0.0, 0.8333, 0.4501], ["C", 0.0, 0.3333, 0.4501], ["Si", 0.1667, 0.6667, 0.411], ["Si", 0.3333, 0.0, 0.411], ["Si", 0.1667, 0.1667, 0.411], ["Si", 0.3333, 0.5, 0.411], ["Si", 0.5, 0.8333, 0.411], ["Si", 0.5, 0.3333, 0.411], ["Si", 0.6667, 0.6667, 0.411], ["Si", 0.8333, 0.0, 0.411], ["Si", 0.6667, 0.1667, 0.411], ["Si", 0.8333, 0.5, 0.411], ["Si", 0.0, 0.8333, 0.411], ["Si", 0.0, 0.3333, 0.411], ["C", 1.0, 0.5, 0.3981], ["C", 0.1667, 0.8333, 0.3981], ["C", 0.0, 0.0, 0.3981], ["C", 0.1667, 0.3333, 0.3981], ["C", 0.3333, 0.6667, 0.3981], ["C", 0.3333, 0.1667, 0.3981], ["C", 0.5, 0.5, 0.3981], ["C", 0.6667, 0.8333, 0.3981], ["C", 0.5, 1.0, 0.3981], ["C", 0.6667, 0.3333, 0.3981], ["C", 0.8333, 0.6667, 0.3981], ["C", 0.8333, 0.1667, 0.3981], ["Si", 1.0, 0.5, 0.3589], ["Si", 0.1667, 0.8333, 0.3589], ["Si", 0.0, 0.0, 0.3589], ["Si", 0.1667, 0.3333, 0.3589], ["Si", 0.3333, 0.6667, 0.3589], ["Si", 0.3333, 0.1667, 0.3589], ["Si", 0.5, 0.5, 0.3589], ["Si", 0.6667, 0.8333, 0.3589], ["Si", 0.5, 1.0, 0.3589], ["Si", 0.6667, 0.3333, 0.3589], ["Si", 0.8333, 0.6667, 0.3589], ["Si", 0.8333, 0.1667, 0.3589], ["C", 0.1667, 0.6667, 0.3459], ["C", 0.3333, 0.0, 0.3459], ["C", 0.1667, 0.1667, 0.3459], ["C", 0.3333, 0.5, 0.3459], ["C", 0.5, 0.8333, 0.3459], ["C", 0.5, 0.3333, 0.3459], ["C", 0.6667, 0.6667, 0.3459], ["C", 0.8333, 0.0, 0.3459], ["C", 0.6667, 0.1667, 0.3459], ["C", 0.8333, 0.5, 0.3459], ["C", 0.0, 0.8333, 0.3459], ["C", 0.0, 0.3333, 0.3459], ["H", 0.1667, 0.6667, 0.3237], ["H", 0.3333, 0.0, 0.3237], ["H", 0.1667, 0.1667, 0.3237], ["H", 0.3333, 0.5, 0.3237], ["H", 0.5, 0.8333, 0.3237], ["H", 0.5, 0.3333, 0.3237], ["H", 0.6667, 0.6667, 0.3237], ["H", 0.8333, 0.0, 0.3237], ["H", 0.6667, 0.1667, 0.3237], ["H", 0.8333, 0.5, 0.3237], ["H", 0.0, 0.8333, 0.3237], ["H", 0.0, 0.3333, 0.3237], ["Si", 0.0052, 0.4986, 0.9984], ["Si", 0.1715, 0.8321, 0.9978], ["Si", 0.0001, 0.9988, 0.9998], ["Si", 0.1626, 0.3238, 0.9998], ["Si", 0.3338, 0.6685, 0.0], ["Si", 0.3309, 0.1622, 0.9992], ["Si", 0.4967, 0.4986, 0.9992], ["Si", 0.6624, 0.8324, 0.0001], ["Si", 0.5032, 0.0015, 0.0], ["Si", 0.6673, 0.3364, 0.9979], ["Si", 0.8372, 0.6669, 0.9982], ["Si", 0.8335, 0.1682, 0.0095], ["C", 0.1669, 0.6656, 0.0127], ["C", 0.3354, 0.9993, 0.0126], ["C", 0.1663, 0.1628, 0.0135], ["C", 0.3303, 0.4975, 0.0122], ["C", 0.4996, 0.8337, 0.0136], ["C", 0.4992, 0.3326, 0.0119], ["C", 0.667, 0.6659, 0.0118], ["C", 0.8316, 0.9988, 0.0135], ["C", 0.6671, 0.1704, 0.0134], ["C", 0.8362, 0.4995, 0.0115], ["C", 0.0025, 0.8326, 0.0119], ["C", 0.0019, 0.3331, 0.014], ["Si", 0.1663, 0.667, 0.0515], ["Si", 0.3329, 0.9991, 0.0515], ["Si", 0.1673, 0.1658, 0.052], ["Si", 0.333, 0.4993, 0.0515], ["Si", 0.499, 0.8327, 0.0521], ["Si", 0.4999, 0.3336, 0.0513], ["Si", 0.6663, 0.6659, 0.0514], ["Si", 0.8331, 0.999, 0.0531], ["Si", 0.6657, 0.1677, 0.053], ["Si", 0.834, 0.5005, 0.0511], ["Si", 0.0013, 0.833, 0.0512], ["Si", 0.0013, 0.3345, 0.0531], ["C", 0.1667, 0.5, 0.0651], ["C", 0.3333, 0.8333, 0.0651], ["C", 0.1667, 1.0, 0.0651], ["C", 0.3333, 0.3333, 0.0651], ["C", 0.5, 0.6667, 0.0651], ["C", 0.5, 0.1667, 0.0651], ["C", 0.6667, 0.5, 0.0651], ["C", 0.8333, 0.8333, 0.0651], ["C", 0.6667, 1.0, 0.0651], ["C", 0.8333, 0.3333, 0.0651], ["C", 0.0, 0.6667, 0.0651], ["C", 0.0, 0.1667, 0.0651], ["Si", 0.1667, 0.5, 0.1043], ["Si", 0.3333, 0.8333, 0.1043], ["Si", 0.1667, 1.0, 0.1043], ["Si", 0.3333, 0.3333, 0.1043], ["Si", 0.5, 0.6667, 0.1043], ["Si", 0.5, 0.1667, 0.1043], ["Si", 0.6667, 0.5, 0.1043], ["Si", 0.8333, 0.8333, 0.1043], ["Si", 0.6667, 1.0, 0.1043], ["Si", 0.8333, 0.3333, 0.1043], ["Si", 0.0, 0.6667, 0.1043], ["Si", 0.0, 0.1667, 0.1043], ["C", 0.1667, 0.6667, 0.1173], ["C", 0.3333, 0.0, 0.1173], ["C", 0.1667, 0.1667, 0.1173], ["C", 0.3333, 0.5, 0.1173], ["C", 0.5, 0.8333, 0.1173], ["C", 0.5, 0.3333, 0.1173], ["C", 0.6667, 0.6667, 0.1173], ["C", 0.8333, 0.0, 0.1173], ["C", 0.6667, 0.1667, 0.1173], ["C", 0.8333, 0.5, 0.1173], ["C", 0.0, 0.8333, 0.1173], ["C", 0.0, 0.3333, 0.1173], ["Si", 0.1667, 0.6667, 0.1564], ["Si", 0.3333, 0.0, 0.1564], ["Si", 0.1667, 0.1667, 0.1564], ["Si", 0.3333, 0.5, 0.1564], ["Si", 0.5, 0.8333, 0.1564], ["Si", 0.5, 0.3333, 0.1564], ["Si", 0.6667, 0.6667, 0.1564], ["Si", 0.8333, 0.0, 0.1564], ["Si", 0.6667, 0.1667, 0.1564], ["Si", 0.8333, 0.5, 0.1564], ["Si", 0.0, 0.8333, 0.1564], ["Si", 0.0, 0.3333, 0.1564], ["C", 1.0, 0.5, 0.1693], ["C", 0.1667, 0.8333, 0.1693], ["C", 0.0, 0.0, 0.1693], ["C", 0.1667, 0.3333, 0.1693], ["C", 0.3333, 0.6667, 0.1693], ["C", 0.3333, 0.1667, 0.1693], ["C", 0.5, 0.5, 0.1693], ["C", 0.6667, 0.8333, 0.1693], ["C", 0.5, 1.0, 0.1693], ["C", 0.6667, 0.3333, 0.1693], ["C", 0.8333, 0.6667, 0.1693], ["C", 0.8333, 0.1667, 0.1693], ["Si", 1.0, 0.5, 0.2086], ["Si", 0.1667, 0.8333, 0.2086], ["Si", 0.0, 0.0, 0.2086], ["Si", 0.1667, 0.3333, 0.2086], ["Si", 0.3333, 0.6667, 0.2086], ["Si", 0.3333, 0.1667, 0.2086], ["Si", 0.5, 0.5, 0.2086], ["Si", 0.6667, 0.8333, 0.2086], ["Si", 0.5, 1.0, 0.2086], ["Si", 0.6667, 0.3333, 0.2086], ["Si", 0.8333, 0.6667, 0.2086], ["Si", 0.8333, 0.1667, 0.2086], ["C", 0.1667, 0.6667, 0.2216], ["C", 0.3333, 0.0, 0.2216], ["C", 0.1667, 0.1667, 0.2216], ["C", 0.3333, 0.5, 0.2216], ["C", 0.5, 0.8333, 0.2216], ["C", 0.5, 0.3333, 0.2216], ["C", 0.6667, 0.6667, 0.2216], ["C", 0.8333, 0.0, 0.2216], ["C", 0.6667, 0.1667, 0.2216], ["C", 0.8333, 0.5, 0.2216], ["C", 0.0, 0.8333, 0.2216], ["C", 0.0, 0.3333, 0.2216], ["H", 0.1667, 0.6667, 0.2438], ["H", 0.3333, 0.0, 0.2438], ["H", 0.1667, 0.1667, 0.2438], ["H", 0.3333, 0.5, 0.2438], ["H", 0.5, 0.8333, 0.2438], ["H", 0.5, 0.3333, 0.2438], ["H", 0.6667, 0.6667, 0.2438], ["H", 0.8333, 0.0, 0.2438], ["H", 0.6667, 0.1667, 0.2438], ["H", 0.8333, 0.5, 0.2438], ["H", 0.0, 0.8333, 0.2438], ["H", 0.0, 0.3333, 0.2438], ["Sr", 0.8642, 0.1387, 0.6991], ["O", 0.8303, 0.6848, 0.6018], ["O", 0.0677, 0.9201, 0.6452], ["Y", 0.8494, 0.939, 0.762], ["O", 0.7148, 0.7335, 0.7393], ["O", 0.6717, 0.9144, 0.8419], ["Y", 0.9825, 0.6726, 0.8191], ["Sr", 0.2335, 0.282, 0.7529], ["O", 0.6549, 0.501, 0.9134], ["Sr", 0.1619, 0.4643, 0.6366], ["O", 0.629, 0.9914, 0.9103], ["O", 0.882, 0.8305, 0.7974], ["O", 0.489, 0.499, 0.9646], ["O", 0.5981, 0.6241, 0.8633], ["O", 0.6933, 0.9603, 0.6667], ["O", 0.4422, 0.0582, 0.7886], ["O", 0.9445, 0.5121, 0.7308], ["O", 0.4823, 0.6234, 0.7994], ["O", 0.3439, 0.8769, 0.6613], ["O", 0.3682, 0.1658, 0.6658], ["Sr", 0.5626, 0.1096, 0.8783], ["Y", 0.5324, 0.2953, 0.8032], ["O", 0.6559, 0.3437, 0.6031], ["O", 0.343, 0.6776, 0.9663], ["O", 0.1725, 0.3176, 0.6023], ["Sr", 0.9426, 0.3748, 0.771], ["Y", 0.9924, 0.6925, 0.6291], ["Sr", 0.9873, 0.3952, 0.8647], ["O", 0.299, 0.2206, 0.7972], ["Sr", 0.1291, 0.9712, 0.9354], ["Y", 0.2487, 0.504, 0.8141], ["Y", 0.4247, 0.8672, 0.9358], ["O", 0.5308, 0.0188, 0.9671], ["Y", 0.2449, 0.4862, 0.94], ["Sr", 0.47, 0.8736, 0.8142], ["O", 0.6758, 0.8337, 0.6012], ["Sr", 0.1942, 0.6814, 0.7382], ["O", 0.5126, 0.269, 0.8482], ["Sr", 0.1953, 0.7577, 0.8748], ["O", 0.0857, 0.7374, 0.7761], ["O", 0.1731, 0.899, 0.8296], ["Sr", 0.5649, 0.6072, 0.6929], ["O", 0.8442, 0.1537, 0.6022], ["Sr", 0.25, 0.1586, 0.8504], ["O", 0.6544, 0.4326, 0.6772], ["Sr", 0.8087, 0.591, 0.7599], ["Y", 0.5993, 0.0937, 0.754], ["O", 0.8362, 0.6639, 0.9644], ["O", 0.6617, 0.3347, 0.9642], ["O", 0.2061, 0.3578, 0.8484], ["O", 0.3319, 0.9648, 0.9048], ["Sr", 0.8827, 0.9789, 0.6287], ["Y", 0.679, 0.7201, 0.8224], ["Y", 0.4963, 0.9289, 0.6934], ["Y", 0.8639, 0.4544, 0.6899], ["O", 0.0759, 0.0207, 0.7486], ["O", 0.2319, 0.5062, 0.7651], ["Sr", 0.7161, 0.206, 0.6342], ["Y", 0.4741, 0.3244, 0.9376], ["O", 0.0205, 0.4819, 0.9655], ["O", 0.9326, 0.3244, 0.6664], ["O", 0.4931, 0.0043, 0.6042], ["Y", 0.6634, 0.8442, 0.885], ["O", 0.143, 0.3068, 0.9667], ["O", 0.9415, 0.6152, 0.8633], ["O", 0.0125, 0.6577, 0.6726], ["Y", 0.303, 0.0083, 0.6307], ["O", 0.1645, 0.5314, 0.901], ["O", 0.1653, 0.8336, 0.6004], ["O", 0.7658, 0.3293, 0.8877], ["O", 0.336, 0.1759, 0.601], ["O", 0.4312, 0.7307, 0.7159], ["O", 0.1874, 0.8339, 0.9644], ["Y", 0.36, 0.5241, 0.8792], ["O", 0.6868, 0.3154, 0.77], ["Y", 0.4927, 0.2494, 0.7029], ["O", 0.7297, 0.5344, 0.8158], ["Sr", 0.8251, 0.0654, 0.9438], ["O", 0.6636, 0.8429, 0.9666], ["O", 0.3199, 0.3538, 0.9107], ["Y", 0.4935, 0.6664, 0.7546], ["O", 0.4192, 0.5517, 0.653], ["O", 0.9976, 0.5129, 0.6037], ["O", 0.8335, 0.8768, 0.9125], ["Sr", 0.151, 0.9094, 0.6909], ["Sr", 0.4883, 0.7876, 0.6328], ["O", 0.4535, 0.4045, 0.7272], ["Y", 0.679, 0.6872, 0.939], ["O", 0.8499, 0.1412, 0.7501], ["Sr", 0.864, 0.4872, 0.9326], ["O", 0.3137, 0.6457, 0.6009], ["O", 0.6603, 0.1742, 0.7062], ["O", 0.3254, 0.6715, 0.8464], ["O", 0.0315, 0.4873, 0.8162], ["O", 0.3839, 0.0045, 0.7231], ["Sr", 0.4797, 0.3845, 0.6334], ["O", 0.4782, 0.6896, 0.9133], ["Y", 0.1982, 0.9738, 0.7855], ["Y", 0.7009, 0.4794, 0.8687], ["O", 0.594, 0.8916, 0.7694], ["O", 0.3235, 0.1578, 0.9655], ["O", 0.9826, 0.9995, 0.9669]]}, "definitions": "The barrier for holes is the channel's valence edge less the insulator's, and that for electrons is the insulator's conduction edge less the channel's. By our own rule, the glass's valence edge passes over one filled level for every 20 anions, which in oxides usually puts it 0.2 to 0.7 eV under the highest, and with nitrogen can put it further. Its conduction edge passes over up to as many empty levels that are spread over fewer than ten atoms.", "run_times": ["r²SCAN and HSE06 on the channel's crystal (8 atoms): 8 s on 16 vCPUs (Intel Xeon).", "melt, quench and vibrations of the glass with PET-MAD, 6 runs (99 atoms): 1,031 to 2,502 s each on 4 vCPUs (AMD EPYC).", "r²SCAN relaxation of the glass in the DFT code, 6 runs (99 atoms): 324 to 626 s each on 16 vCPUs (AMD EPYC, Intel Xeon).", "levels of the glass in the DFT code, once with HSE06 and twice with dielectric-dependent PBE0, 6 runs (99 atoms): 222 to 485 s each on 16 vCPUs (AMD EPYC, Intel Xeon).", "melt and quench of the insulator on the channel with PET-MAD, 10 runs (270 atoms): 1,021 to 1,315 s each on 16 vCPUs (AMD EPYC).", "r²SCAN relaxation of the stack in the DFT code, 10 runs (366 atoms): 287 to 1,108 s each on 16 vCPUs (Intel Xeon)."]}